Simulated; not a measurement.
{"formula": "CdTe0.257Se0.743", "space_group": "F-43m", "property": "random alloy", "of": {"alloy": "CdTe1-xSex", "x": 0.743}, "method": {"name": "r²SCAN+rVV10 on a special quasirandom cell of 70 atoms, at 0 K and without the entropy of mixing; the gap is HSE06's without spin–orbit coupling, self-consistent on one k-point, plus what a dense mesh adds in the end members, and with degenerate band edges averaged", "program": "The DFT code, and icet 4.0 for the arrangement", "known_error": "In our tests on 14 alloys of tetrahedral semiconductors, the gap (with spin–orbit coupling, where that was calculated) was on average 0.2 eV narrower than the measured one (mostly at low temperature); outside the nitrides the bowing was on average 0.1 eV off, and usually too small; and six alloys' interaction parameters lay on average 0.03 eV from those fitted to phase diagrams, usually above."}, "notes": ["The distances are means over each shared site's 4 nearest atoms.", "The formation energy is relative to hcp Cd, trigonal Se and trigonal Te.", "Our list of phases has no other structure of this formula, so none was compared."], "structure": {"cell": {"a": 6.205}, "sites": [["Cd", "4a", 0, 0, 0], [{"Te": 0.257, "Se": 0.743}, "4c", 0.25, 0.25, 0.25]], "relaxed_in": "r²SCAN+rVV10", "starting_structure": "one between the relaxed CdTe and CdSe, both begun in the structure of CdTe, which is a measured one from the Crystallography Open Database"}, "values": {"band_gap_eV": 1.43, "band_gap_with_spin_orbit_eV": 1.26, "gap_type": "direct", "valence_top_at": "Γ", "conduction_bottom_at": "Γ", "bowing_at_this_x_eV": 0.55, "bowing_with_spin_orbit_eV": 0.63, "end_members_gaps_in_this_structure_eV": {"CdTe": 1.57, "CdSe": 1.52}, "mixing_energy_meV_per_atom": 7.8, "interaction_parameter_eV_per_shared_site": 0.082, "formation_energy_eV_per_atom": -0.664, "density_g_per_cm3": 5.67, "volume_Å3_per_atom": 29.87, "volume_above_vegards_law_percent": -0.2, "mean_nearest_neighbour_distances_Å": {"Cd–Te": 2.8, "Cd–Se": 2.65}}, "ground_state": {"method": "r²SCAN+rVV10", "program": "dft", "energy_above_hull_meV_per_atom": 8}, "notes_on_the_results": {"notes": ["The gap with spin–orbit coupling is HSE06's, less the 0.17 eV that the coupling takes from r²SCAN+rVV10's gap in this cell.", "The structure is the supercell's average, in CdTe's symmetry, and the atoms lie up to 0.24 Å from its sites. A learned potential took the relaxation's first steps, and DFT finished it."]}, "run_times": {"this_property": ["r²SCAN+rVV10 single point, 7 runs (2 atoms): from 3 s (8×8×8 k-mesh) to 13 s (5×5×5 k-mesh) on 4 vCPUs, summing to 53 s.", "r²SCAN+rVV10 relaxation, 2 runs (2 atoms): 12 s (5×5×5 k-mesh, 5 steps) and 19 s (7×7×7 k-mesh, 4 steps) on 4 vCPUs (Intel Xeon).", "r²SCAN+rVV10 relaxation (70 atoms, 2×2×2 k-mesh, 4 steps): 14 min on 16 vCPUs (Intel Xeon).", "r²SCAN+rVV10 single point with band energies, 6 runs (2 atoms): from 2 s (5×5×5 k-mesh, bands at 2 k-points) to 4 s (35 k-points, bands at 2 k-points) on 4 vCPUs, summing to 19 s.", "r²SCAN+rVV10 single point with band energies (70 atoms, 1 k-point, bands at 1 k-point): 49 s on 16 vCPUs (AMD EPYC).", "r²SCAN+rVV10+SOC single point with band energies, 4 runs (2 atoms): from 7 s (35 k-points, bands at 2 k-points) to 15 s (5×5×5 k-mesh, bands at 6 k-points) on 4 vCPUs, summing to 44 s.", "r²SCAN+rVV10+SOC single point with band energies (70 atoms, 1 k-point, bands at 1 k-point): 58 min on 16 vCPUs (Intel Xeon).", "The learned potential PET-MAD, relaxations of the shaken end members, with the choice of their supercell (70 atoms): 28 s on 4 vCPUs (Intel Xeon).", "HSE06 single point with band energies, 4 runs (2 atoms, bands at 2 k-points): from 7 s (6×6×6 k-mesh) to 18 s (35 k-points) on 16 vCPUs (AMD EPYC), summing to 41 s.", "icet and the learned potential PET-MAD, search for a special quasirandom structure, and its relaxation to start DFT from (70 atoms): 24 s on 4 vCPUs (Intel Xeon).", "HSE06 single point with unfolded bands (70 atoms, 1 k-point, bands at 1 k-point): 7.4 min on 32 vCPUs (AMD EPYC).", "Together these used 24 vCPU-hours.", "Of these, the runs added for a random alloy's supercell used 24 vCPU-hours.", "Its runs, timed or not, include those on its pure end members."]}}